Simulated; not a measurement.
{"formula": "NdCrO3", "space_group": "Pnma", "property": "magnetic ordering temperature, exchange couplings and magnons", "method": {"name": "r²SCAN linear response, with a classical Monte Carlo", "program": "Our DFT code and UppASD 6.0.2", "known_error": "On insulators it came within a fifth of the measured ordering temperature for 10 of 16 in our first test, but within a quarter for only 3 of 11 in a second, where it gave 0.5 to 5 times the measured one."}, "notes": ["The spins are turned slightly, with all the electrons free to relax, and the energy is mapped on E = −Σ J e·e over pairs of unit vectors, so a positive J favours parallel spins.", "The magnons are from linear spin-wave theory without anisotropy.", "The response is on a k-mesh of 96 points, with 212 empty bands and a smearing of 0.05 eV.", "The response leaves out the U with which the crystal was relaxed.", "The Curie–Weiss temperature is much rougher than an ordering temperature, and can have the wrong sign where couplings compete.", "A coupling's neighbours are the number of such pairs that an atom of its first site has, on average.", "With the same couplings, quantum spins S would have mean-field and Curie–Weiss temperatures (S + 1)/S times as large as these classical ones.", "For Cr, Mn, Fe and Ni, r²SCAN's couplings are about 1.1 to 1.7 times too strong (judging by Alaei et al., arXiv:2504.15764). Classical spins order too low, which partly hides that in the temperature.", "The remaining notes are on the crystal's structure and ground state.", "Nd is calculated as trivalent, with its 4f electrons held in the core, so their moment and levels are left out. Its PAW file is pslibrary's, regenerated with an added f projector that was set by agreement with VASP.", "In our tests on oxides, the gap in r²SCAN with a U missed measured ones by 0.5 eV on average, and was about as often too wide as too narrow.", "r²SCAN+U can choose the wrong magnetic order, or give one to a crystal that really has none."], "structure": {"cell": {"a": 5.517, "b": 7.714, "c": 5.428}, "sites": [["Nd", "4c", 0.0456, 0.25, 0.4895], ["Cr", "4a", 0, 0, 0], ["O", "4c", 0.4816, 0.25, 0.5805], ["O", "8d", 0.2113, 0.543, 0.7105]], "relaxed_in": "r²SCAN+U (U = 1 eV on Cr)", "starting_structure": "a measured one from the Crystallography Open Database"}, "values": {"neel_temperature_without_4f_moments_K": 167, "mean_field_temperature_without_4f_moments_K": 234, "curie_weiss_temperature_without_4f_moments_K": -250, "model_keeps_the_order": true, "magnon_bandwidth_meV": 43, "fastest_magnon_speed_km_per_s": 14, "mean_spins_with_what_they_induce_μB": {"Cr": 2.93}, "chief_couplings": [{"pair": "Cr–Cr", "distance_Å": 3.87, "neighbours": 6, "spins": "opposed", "J_meV": -10.4}, {"pair": "Cr–Cr", "distance_Å": 5.46, "neighbours": 8, "spins": "parallel", "J_meV": -0.25}, {"pair": "Cr–Cr", "distance_Å": 5.52, "neighbours": 2, "spins": "parallel", "J_meV": -0.46}]}, "measured": ["The measured magnetic order of its Cr atoms is antiferromagnetic, in a G-type pattern, at 1.6 K, by neutron diffraction, on a sintered pellet (McDannald et al., Physical Review B, 2016).", "The measured Néel temperature of its Cr atoms is 220 K (quoted by Das et al., arXiv:2110.02532, 2021).", "A real order can be non-collinear, or repeat over a longer distance than any of the few arrangements that are calculated."], "ground_state": {"method": "r²SCAN+U", "program": "our DFT code", "energy_above_hull_meV_per_atom": 0, "magnetic_order_without_4f_moments": "antiferromagnetic"}, "notes_on_the_results": {"notes": ["In this calculation it is an insulator. The 4f spins of Nd are left out, since those electrons are held in the core. So these results are for the other spins alone. In the real crystal the 4f spins couple to those, which can change the order, its temperature and its magnons, most where the other spins' own couplings are weak.", "All of one atom's couplings add up to: Cr +60.4 meV. In such a sum each counts as positive where it favours this order. The model fades them out between 7 and 14 Å, and each sum is of the faded ones, though the chief couplings are given whole. In the model, parallel spins lie 63 meV per spin above this order, with the structure held.", "In the model this order is stable against every small turn, so no spiral, canting or other order lies lower."]}, "run_times": {"this_property": ["Our DFT code, r²SCAN single point (20 atoms, 72 k-points, spin-polarised, light settings): 8 s on 16 vCPUs (AMD EPYC).", "Our DFT code, r²SCAN single point with exchange couplings (20 atoms, 96 k-points, spin-polarised): 4.6 min on 16 vCPUs (AMD EPYC).", "UppASD, classical Heisenberg Monte Carlo temperature scan with the model's ground state and spin waves (4 spins and 396 couplings per cell, supercells of some thousands of spins): 21 s on 16 vCPUs (AMD EPYC).", "Together these used 81 vCPU-minutes."]}}